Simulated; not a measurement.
{"formula": "Y6Sb2Te3Se", "space_group": "C2/m", "property": "optical response and colour of a metal", "method": {"name": "r²SCAN+rVV10", "program": "dft", "known_error": "In our tests on 21 metals, its reflectance near 633 nm missed the measured one by 4 percentage points in the median, but by 19 to 28 in copper, TiN and AuAl₂, and in an earlier test by 38 in VN."}, "notes": ["The spectrum is that of independent particles, without local fields or spin–orbit coupling. The free electrons' damping isn't calculated, but taken as 0.1 eV. The transitions between bands are smeared by 0.1 eV, and their lifetimes, which would smooth peaks and dips, are left out.", "A reflectance is a flat surface's at normal incidence, and the colour is that of its mirror reflection in daylight. They and ε are means over polarisations. The film is free-standing and has that mean ε, and the sunlight is AM1.5G. The sphere is far smaller than the wavelength, and a value for a range is a mean over photon energy. The dip is the lowest clear local minimum from 390 to 750 nm, and its place is only rough.", "The lowest plasmon is taken as the first energy at which ε₁ rises through zero with an ε₂ under 2, or under 5 if that zero is sharp. The strongest peak of energy loss can lie far higher. Over 8 eV ε₁ often grazes zero, so the plasmon can be many eV wide, and another zero could have counted. Its energy hasn't been tested against measurement."], "structure": {"cell": {"a": 18.846, "b": 4.299, "c": 8.64, "beta": 103.78}, "sites": [["Y", "4i", 0.1557, 0, 0.5834], ["Y", "4i", 0.1681, 0, 0.0761], ["Y", "4i", 0.499, 0, 0.2745], ["Sb", "4i", 0.334, 0, 0.1687], ["Te", "2a", 0, 0, 0], ["Te", "4i", 0.3307, 0, 0.665], ["Se", "2c", 0, 0, 0.5]], "relaxed_in": "r²SCAN+rVV10", "starting_structure": "a calculated one from the Alexandria database"}, "values": {"unscreened_plasma_energy_of_free_electrons_eV": 3.0, "least_unscreened_plasma_energy_over_polarisations_eV": 2.49, "polarisation_of_plasmon_and_onset": "in the direction in which the crystal conducts best", "lowest_plasmon_eV": 15.7, "interband_onset_eV": null, "reflectance_percent": {"450 nm": 29, "550 nm": 23, "633 nm": 21, "650 nm": 21}, "permittivity_at_633_nm": {"ε1": 3.1, "ε2": 4.3}, "dip_in_reflectance": {"wavelength_nm": 660, "reflectance_percent": 21}, "interband_ε2": {"0.5 eV": 54, "0.75 eV": 20, "1 eV": 13, "1.25 eV": 6.2, "1.5 eV": 4.1, "2 eV": 4.3, "3 eV": 6.7, "5 eV": 9.4}, "colour_CIELAB": {"L*": 56, "a*": 0, "b*": -8, "C*": 8}, "sunlight_absorbed_by_an_opaque_piece_percent": 56, "daylight_through_a_10_nm_film_percent": 61, "width_of_hyperbolic_range_eV": 0.0, "absorption_of_a_small_sphere_in_water_um2_per_um3": {"400 to 700 nm": 14, "700 to 1350 nm": 18}, "mean_interband_ε2_from_800_to_2500_nm": 15}, "ground_state": {"method": "r²SCAN+rVV10", "program": "dft", "energy_above_hull_meV_per_atom": 23, "magnetic_order": "none"}, "notes_on_the_results": {"notes": ["The free electrons' plasma energy is 3.00 eV (3.5 along b, 2.9 nearly perpendicular to the ab plane and 2.5 at 6° from a). The plasmon is given for light polarised in the direction in which the crystal conducts best. That polarisation's ε₁ first rises through zero at 1.64 eV, but with an ε₂ of 2.8 that is too damped to count as a plasmon. With such a loss a zero counts only if its width is under a fifth of its energy, and this one's width is 0.37 eV. The lowest zero that is sharp, or has little loss, is the plasmon at 15.70 eV.", "Up to 8 eV, the mean ε₂ of the transitions between bands has a local peak of 9.4 at 5.1 eV. For light polarised in the direction in which the crystal conducts best, the ε₂ of the transitions between bands is already over 1 at 0.3 eV, the lowest energy that is looked at, so no onset is given. A clear window, in which it stays under 1 just above the plasmon, is looked for only where the plasmon lies under 5 eV.", "At 633 nm, depending on the polarisation, the reflectance runs from 19 to 26%, a contrast of 7 points.", "Between 0.5 and 5 eV, a small sphere of it in water absorbs with its most prominent peak at 1.47 eV, where its cross-section for each volume is 40 μm² per μm³ and ε is −2.9 + 2.9i for the polarisation that absorbs most. The sphere's plasmon needs ε₁ near −3.5 and a small ε₂.", "From 5.50 eV to 5.98 eV, ε₁ is negative for one polarisation and positive for another, and that is the widest of several such stretches. But to count as hyperbolic it has to be larger in size than ε₂ in both, and no such range is 0.05 eV wide. Within that stretch it comes nearest at 5.84 eV, where ε is −0.50 + 7.6i at 40° from a and 0.56 + 8.2i at 26° from c."]}, "run_times": {"this_property": ["r²SCAN+rVV10 single point with independent-particle optics (12 atoms, 200 k-points, 100-point k-mesh for the optics, 204 bands, k·p interpolation between the k-points): 79 s on 16 vCPUs (AMD EPYC)."]}}